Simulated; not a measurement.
{"material": "Mo₂B on 4H-SiC(0001)", "family": "contacts to silicon carbide", "design": {"semiconductor": "4H-SiC", "face": "(0001)", "contact": "Mo2B"}, "name": "Mo₂B on 4H-SiC(0001)", "semiconductor": "4H-SiC", "semiconductor_face": "(0001)", "contact": "Mo2B", "contact_structure": "relaxed from COD 1511240", "contact_space_group": "I4/mcm", "spin": "none, so any magnetic order is left out", "terminating_element": null, "segregated_element": null, "method": "Periodic cells of alternating semiconductor and contact, each with two interfaces and its own orientation of the contact, which takes the strain. The learned potential PET-MAD chose each cell's endings and arrangement. Our DFT code then relaxed all but the semiconductor's middle in r²SCAN (PAW, 480 eV). A barrier joins r²SCAN's Fermi level to the bulk's HSE06 band edges through the electrostatic potential in that middle, with spin–orbit coupling in the valence edge. It is the named face's, and the interface energy is the mean of that face's and the opposite one's. The interface energy is against the bulk semiconductor and the strained contact, whose strain energy is the learned potential's, at the chemical potentials given, which are in the middle of any range that is left free, and against the pure element for any added atoms. That with no reservoir has each cell at the potentials that favour it least, of those that the two crystals allow. A relaxation has settled once its forces are under 0.12 eV/Å and the next step promises under 0.03 eV, or once they are under 0.35 eV/Å and two steps have gained under 0.03 eV.", "check_against_measurements": {"summary": "This method failed its comparison with measurements on such contacts. Against 8 published barriers of cleanly laid or reacted contacts on bare 6H-SiC, it was 0.39 eV off (root mean square), and 0.18 eV too high on average. Seven more, on oxygen-covered 3C-SiC, were 0.71 eV too low. Over all 15, the difference between two contacts was 0.51 eV off, which is worse than the 0.41 eV of predicting none, and had the right sign in only 12 of 23 pairs that differ by 0.2 eV or more. Most compounds, and interface energies, are unchecked. The calculated gaps are 0.11 to 0.14 eV under the measured ones in Hara's thesis (Kyoto University). So these values are this method's, and aren't known to be a real contact's.", "properties": {}}, "notes": ["on this polar face the barrier is rough, as the potential's slope in the semiconductor's middle is followed in a straight line to the face", "every interface is clean and at 0 K; the search lets the outer 3 to 4 Å of each crystal mix, which for a reactive metal can take up most or all of the contact, as that may be only 11 Å thick", "the search is short and can miss the lowest arrangement, and the barriers have no image lowering or band bending", "the k-mesh is shifted to leave out the zone's centre, so states at a band's very edge aren't sampled; a negative barrier means that the Fermi level lies in the band, and its size is rough", "VASP supplied the band edges' small steps from the k-mesh to the true extrema, and the spin–orbit shift", "the search could add or remove outer atoms, so the element that meets the contact needn't be the one that usually ends this face"], "electron_barrier_eV": 1.17, "hole_barrier_eV": 1.97, "hse06_band_gap_eV": 3.14, "interface_energy_J_per_m2": 2.49, "interface_energy_with_no_reservoir_J_per_m2": 2.91, "values_are": "means over the cells", "cells_without_a_result": 0, "barrier_standard_error_eV": 0.14, "barrier_standard_error_is": "from the 0.27 eV by which such a contact's cells usually scatter", "chemical_potentials_against_the_elements_eV": {"Si": -0.36, "C": -0.36, "Mo": -0.25, "B": -0.49}, "cells": [{"contact_face": "(112)", "contact_strains_percent": [2.0, 0.7], "area_angstrom2": 73.7, "formula": "C72B25Mo47Si81", "electron_barrier_eV": 0.97, "hole_barrier_eV": 2.17, "interface_energy_J_per_m2": 2.55, "rough_electron_barrier_at_the_opposite_face_eV": 1.42, "k_mesh": [4, 4, 1], "largest_force_eV_per_angstrom": 0.307, "relaxation_settled": true, "thickest_mixed_layer_angstrom": 0.0, "contact_atoms": 72, "contact_atoms_over_3.6_angstrom_from_the_semiconductors": 44, "structure_from_the_learned_potential": {"lattice_angstrom": [[9.227, 0.0, 0.0], [-4.614, 7.991, 0.0], [-3.093, 3.362, 34.112]], "species": ["Mo", "Mo", "Mo", "Mo", "B", "B", "B", "B", "Mo", "Mo", "Mo", "Mo", "B", "B", "B", "B", "Mo", "Mo", "Mo", "Mo", "Mo", "Mo", "Si", "Si", "Si", "Si", "Si", "Si", "Si", "Si", "Si", "C", "C", "C", "C", "C", "C", "C", "C", "C", "Si", "Si", "Si", "Si", "Si", "Si", "Si", "Si", "Si", "C", "C", "C", "C", "C", "C", "C", "C", "C", "Si", "Si", "Si", "Si", "Si", "Si", "Si", "Si", "Si", "C", "C", "C", "C", "C", "C", "C", "C", "C", "Si", "Si", "Si", "Si", "Si", "Si", "Si", "Si", "Si", "C", "C", "C", "C", "C", "C", "C", "C", "C", "Si", "Si", "Si", "Si", "Si", "Si", "Si", "Si", "Si", "C", "C", "C", "C", "C", "C", "C", "C", "C", "Si", "Si", "Si", "Si", "Si", "Si", "Si", "Si", "Si", "C", "C", "C", "C", "C", "C", "C", "C", "C", "Si", "Si", "Si", "Si", "Si", "Si", "Si", "Si", "Si", "C", "C", "C", "C", "C", "C", "C", "C", "C", "Si", "Si", "Si", "Si", "Si", "Si", "Si", "Si", "Si", "C", "C", "C", "C", "C", "C", "C", "C", "C", "Si", "Si", "Si", "Si", "Si", "Si", "Si", "Si", "Si", "Mo", "Mo", "Mo", "Mo", "Mo", "B", "B", "B", "B", "B", "Mo", "Mo", "Mo", "Mo", "B", "B", "B", "Mo", "B", "Mo", "Mo", "Mo", "Mo", "Mo", "Mo", "Mo", "B", "B", "B", "B", "Mo", "Mo", "Mo", "Mo", "Mo", "Mo", "Mo", "Mo", "B", "B", "B", "B", "Mo", "Mo", "Mo", "Mo", "Mo", "Mo", "Mo", "Mo"], "cartesian_positions_angstrom": [[5.591, 2.74, -13.806], [1.028, 0.11, -13.791], [-1.276, 4.089, -13.775], [3.293, 6.709, -13.711], [3.851, 4.418, -13.533], [6.177, 0.409, -13.59], [-1.851, 6.426, -13.579], [0.46, 2.463, -13.562], [3.899, 0.398, -12.991], [1.618, 4.404, -12.735], [5.684, 5.336, -12.476], [7.974, 1.334, -12.458], [-2.438, 7.29, -12.037], [5.725, 1.349, -12.051], [-0.195, 3.272, -12.008], [3.468, 5.328, -11.859], [4.01, 3.047, -11.593], [1.54, 1.711, -11.536], [-0.772, 5.725, -11.52], [1.582, 7.193, -11.508], [6.76, 3.274, -11.192], [4.603, 7.316, -11.163], [1.146, 4.087, -10.067], [4.813, 4.791, -9.965], [-0.351, 1.909, -9.855], [5.751, 1.472, -9.841], [-2.59, 7.297, -9.815], [3.253, 1.503, -9.68], [-0.132, 7.31, -9.657], [-1.224, 4.36, -9.536], [2.966, 7.219, -9.534], [1.538, 4.403, -8.016], [4.649, 4.506, -7.992], [-0.064, 1.758, -7.901], [-2.997, 7.126, -7.889], [6.089, 1.731, -7.891], [3.079, 1.786, -7.836], [0.01, 7.09, -7.802], [-1.504, 4.445, -7.741], [3.053, 7.095, -7.744], [3.101, 3.586, -7.355], [6.136, 3.541, -7.309], [4.666, 6.24, -7.279], [1.52, 0.907, -7.271], [1.522, 6.158, -7.248], [0.034, 3.517, -7.227], [7.646, 0.905, -7.213], [-1.524, 6.223, -7.174], [4.594, 0.879, -7.168], [1.532, 6.189, -5.352], [4.608, 0.882, -5.308], [3.086, 3.57, -5.411], [4.633, 6.222, -5.373], [7.676, 0.895, -5.332], [6.142, 3.544, -5.386], [-1.538, 6.218, -5.31], [1.527, 0.895, -5.365], [0.019, 3.542, -5.342], [3.077, 7.094, -4.733], [6.142, 1.783, -4.712], [4.618, 4.443, -4.742], [-3.075, 7.113, -4.718], [-0.002, 1.772, -4.716], [-1.54, 4.429, -4.729], [0.004, 7.094, -4.705], [3.068, 1.79, -4.735], [1.551, 4.428, -4.721], [3.076, 7.103, -2.836], [6.152, 1.776, -2.836], [4.614, 4.44, -2.836], [-3.076, 7.103, -2.836], [0.0, 1.776, -2.836], [-1.538, 4.44, -2.836], [0.0, 7.103, -2.836], [3.076, 1.776, -2.836], [1.538, 4.44, -2.836], [0.0, 0.0, -2.205], [7.69, 2.664, -2.205], [6.152, 5.327, -2.205], [-1.538, 7.991, -2.205], [1.538, 2.664, -2.205], [0.0, 5.327, -2.205], [1.538, 7.991, -2.205], [4.614, 2.664, -2.205], [3.076, 5.327, -2.205], [0.0, 0.0, -0.312], [7.69, 2.664, -0.312], [6.152, 5.327, -0.312], [-1.538, 7.991, -0.312], [1.538, 2.664, -0.312], [0.0, 5.327, -0.312], [1.538, 7.991, -0.312], [4.614, 2.664, -0.312], [3.076, 5.327, -0.312], [3.076, 7.103, 0.312], [6.152, 1.776, 0.312], [4.614, 4.44, 0.312], [-3.076, 7.103, 0.312], [0.0, 1.776, 0.312], [-1.538, 4.44, 0.312], [0.0, 7.103, 0.312], [3.076, 1.776, 0.312], [1.538, 4.44, 0.312], [3.076, 7.103, 2.199], [6.152, 1.776, 2.199], [4.614, 4.44, 2.199], [-3.076, 7.103, 2.199], [0.0, 1.776, 2.199], [-1.538, 4.44, 2.199], [0.0, 7.103, 2.199], [3.076, 1.776, 2.199], [1.538, 4.44, 2.199], [1.538, 6.215, 2.83], [4.614, 0.888, 2.83], [3.076, 3.552, 2.83], [4.614, 6.215, 2.83], [7.69, 0.888, 2.83], [6.152, 3.552, 2.83], [-1.538, 6.215, 2.83], [1.538, 0.888, 2.83], [0.0, 3.552, 2.83], [1.545, 6.215, 4.73], [4.614, 0.895, 4.728], [3.073, 3.553, 4.726], [4.616, 6.21, 4.729], [7.688, 0.888, 4.74], [6.148, 3.557, 4.729], [-1.537, 6.217, 4.724], [1.539, 0.892, 4.732], [0.004, 3.549, 4.734], [3.087, 7.097, 5.354], [6.148, 1.787, 5.35], [4.603, 4.434, 5.351], [-3.078, 7.107, 5.338], [0.0, 1.772, 5.356], [-1.536, 4.438, 5.338], [0.004, 7.106, 5.326], [3.077, 1.785, 5.352], [1.542, 4.44, 5.354], [0.009, 7.113, 7.206], [-3.076, 7.108, 7.229], [-1.537, 4.441, 7.231], [6.148, 1.798, 7.253], [3.075, 1.79, 7.254], [3.099, 7.091, 7.26], [4.588, 4.426, 7.257], [1.539, 4.441, 7.259], [-0.001, 1.768, 7.268], [6.168, 0.007, 7.81], [6.127, 5.322, 7.817], [3.084, 0.007, 7.825], [0.001, 5.348, 7.841], [-1.531, 2.669, 7.869], [1.53, 2.663, 7.888], [-4.597, 7.986, 7.903], [3.07, 5.319, 7.92], [4.602, 2.666, 7.924], [6.2, 0.024, 9.669], [6.1, 5.316, 9.667], [3.1, 0.014, 9.702], [0.002, 5.365, 9.712], [1.515, 2.652, 9.798], [-1.515, 2.669, 9.804], [-4.581, 7.994, 9.86], [3.07, 5.309, 9.87], [4.586, 2.669, 9.902], [-1.594, 4.498, 10.231], [0.053, 7.224, 10.338], [-2.968, 7.038, 10.333], [6.187, 1.747, 10.341], [3.062, 7.137, 10.373], [1.493, 4.413, 10.404], [3.015, 1.729, 10.439], [0.012, 1.787, 10.518], [4.66, 4.469, 10.59], [-0.198, 5.492, 12.02], [2.692, 5.702, 12.349], [4.965, 7.295, 12.356], [7.363, 3.168, 12.351], [4.886, 1.914, 12.404], [2.611, 1.836, 12.47], [0.823, 7.546, 12.566], [-2.481, 5.688, 12.595], [-0.282, 1.57, 12.592], [3.164, 3.486, 12.743], [-1.425, 7.636, 13.06], [0.999, 3.402, 13.091], [5.015, 4.542, 13.392], [7.229, 0.497, 13.6], [-3.085, 6.472, 14.248], [-0.8, 2.451, 14.245], [2.733, 4.463, 14.313], [0.938, 0.845, 14.383], [5.002, 0.47, 14.266], [0.969, 6.154, 14.42], [-1.393, 4.803, 14.436], [3.316, 2.193, 14.574], [6.11, 2.541, 15.015], [3.808, 6.528, 14.997], [0.886, 3.57, 15.698], [-1.394, 7.585, 15.678], [-1.453, 3.655, 16.512], [-3.741, 7.657, 16.466], [2.015, 5.656, 16.498], [4.332, 1.672, 16.597], [3.766, 3.991, 16.4], [1.433, 7.972, 16.358], [8.377, 1.297, 16.338], [6.065, 5.32, 16.349], [2.047, 1.609, 17.11], [-0.261, 5.607, 17.066], [6.057, 2.675, 17.732], [3.741, 6.672, 17.698], [3.777, 2.604, 18.318], [1.46, 6.6, 18.262], [-1.983, 4.621, 18.263], [0.313, 0.626, 18.286], [-0.283, 2.96, 18.422], [-2.595, 6.963, 18.428], [4.352, 0.302, 18.465], [2.033, 4.296, 18.423], [7.193, 0.696, 19.055], [4.883, 4.691, 19.074], [1.99, 1.714, 19.83], [-0.354, 5.759, 19.796]]}, "structure_relaxed_in_r2scan": {"lattice_angstrom": [[9.227, 0.0, 0.0], [-4.614, 7.991, 0.0], [-3.064, 3.346, 34.148]], "species": ["Mo", "Mo", "Mo", "Mo", "B", "B", "B", "B", "Mo", "Mo", "Mo", "Mo", "B", "B", "B", "B", "Mo", "Mo", "Mo", "Mo", "Mo", "Mo", "Si", "Si", "Si", "Si", "Si", "Si", "Si", "Si", "Si", "C", "C", "C", "C", "C", "C", "C", "C", "C", "Si", "Si", "Si", "Si", "Si", "Si", "Si", "Si", "Si", "C", "C", "C", "C", "C", "C", "C", "C", "C", "Si", "Si", "Si", "Si", "Si", "Si", "Si", "Si", "Si", "C", "C", "C", "C", "C", "C", "C", "C", "C", "Si", "Si", "Si", "Si", "Si", "Si", "Si", "Si", "Si", "C", "C", "C", "C", "C", "C", "C", "C", "C", "Si", "Si", "Si", "Si", "Si", "Si", "Si", "Si", "Si", "C", "C", "C", "C", "C", "C", "C", "C", "C", "Si", "Si", "Si", "Si", "Si", "Si", "Si", "Si", "Si", "C", "C", "C", "C", "C", "C", "C", "C", "C", "Si", "Si", "Si", "Si", "Si", "Si", "Si", "Si", "Si", "C", "C", "C", "C", "C", "C", "C", "C", "C", "Si", "Si", "Si", "Si", "Si", "Si", "Si", "Si", "Si", "C", "C", "C", "C", "C", "C", "C", "C", "C", "Si", "Si", "Si", "Si", "Si", "Si", "Si", "Si", "Si", "Mo", "Mo", "Mo", "Mo", "Mo", "B", "B", "B", "B", "B", "Mo", "Mo", "Mo", "Mo", "B", "B", "B", "Mo", "B", "Mo", "Mo", "Mo", "Mo", "Mo", "Mo", "Mo", "B", "B", "B", "B", "Mo", "Mo", "Mo", "Mo", "Mo", "Mo", "Mo", "Mo", "B", "B", "B", "B", "Mo", "Mo", "Mo", "Mo", "Mo", "Mo", "Mo", "Mo"], "cartesian_positions_angstrom": [[5.562, 2.717, -13.814], [1.049, 0.109, -13.8], [-1.275, 4.098, -13.788], [3.271, 6.701, -13.748], [3.828, 4.405, -13.554], [6.162, 0.402, -13.587], [-1.857, 6.432, -13.588], [0.465, 2.464, -13.569], [3.895, 0.389, -12.967], [1.603, 4.392, -12.752], [5.648, 5.365, -12.47], [7.965, 1.36, -12.46], [-2.435, 7.317, -12.035], [5.694, 1.342, -12.038], [-0.207, 3.285, -12.043], [3.447, 5.346, -11.927], [3.984, 3.061, -11.583], [1.516, 1.675, -11.516], [-0.774, 5.689, -11.551], [1.634, 7.141, -11.511], [6.747, 3.306, -11.211], [4.579, 7.333, -11.197], [1.159, 4.17, -10.052], [4.78, 4.731, -9.929], [-0.308, 2.072, -9.832], [5.74, 1.531, -9.833], [-2.626, 7.35, -9.812], [3.263, 1.502, -9.689], [-0.1, 7.297, -9.684], [-1.232, 4.387, -9.54], [2.975, 6.918, -9.557], [1.537, 4.418, -8.003], [4.667, 4.492, -7.967], [-0.066, 1.78, -7.908], [-2.996, 7.141, -7.894], [6.098, 1.738, -7.903], [3.087, 1.785, -7.84], [0.014, 7.097, -7.816], [-1.497, 4.46, -7.744], [3.065, 7.076, -7.771], [3.102, 3.586, -7.351], [6.15, 3.544, -7.298], [4.67, 6.235, -7.277], [1.521, 0.92, -7.277], [1.528, 6.17, -7.245], [0.036, 3.533, -7.218], [7.654, 0.884, -7.251], [-1.516, 6.239, -7.183], [4.602, 0.881, -7.177], [1.528, 6.194, -5.347], [4.613, 0.884, -5.31], [3.086, 3.57, -5.401], [4.642, 6.221, -5.371], [7.679, 0.894, -5.351], [6.149, 3.543, -5.374], [-1.537, 6.221, -5.311], [1.523, 0.899, -5.365], [0.023, 3.546, -5.333], [3.081, 7.096, -4.743], [6.151, 1.779, -4.719], [4.62, 4.445, -4.744], [-3.074, 7.115, -4.72], [-0.006, 1.774, -4.722], [-1.536, 4.432, -4.73], [0.004, 7.096, -4.708], [3.069, 1.79, -4.739], [1.554, 4.435, -4.722], [3.076, 7.103, -2.836], [6.152, 1.776, -2.836], [4.614, 4.44, -2.836], [-3.076, 7.103, -2.836], [0.0, 1.776, -2.836], [-1.538, 4.44, -2.836], [0.0, 7.103, -2.836], [3.076, 1.776, -2.836], [1.538, 4.44, -2.836], [0.0, 0.0, -2.205], [7.69, 2.664, -2.205], [6.152, 5.327, -2.205], [-1.538, 7.991, -2.205], [1.538, 2.664, -2.205], [0.0, 5.327, -2.205], [1.538, 7.991, -2.205], [4.614, 2.664, -2.205], [3.076, 5.327, -2.205], [0.0, 0.0, -0.312], [7.69, 2.664, -0.312], [6.152, 5.327, -0.312], [-1.538, 7.991, -0.312], [1.538, 2.664, -0.312], [0.0, 5.327, -0.312], [1.538, 7.991, -0.312], [4.614, 2.664, -0.312], [3.076, 5.327, -0.312], [3.076, 7.103, 0.312], [6.152, 1.776, 0.312], [4.614, 4.44, 0.312], [-3.076, 7.103, 0.312], [0.0, 1.776, 0.312], [-1.538, 4.44, 0.312], [0.0, 7.103, 0.312], [3.076, 1.776, 0.312], [1.538, 4.44, 0.312], [3.076, 7.103, 2.199], [6.152, 1.776, 2.199], [4.614, 4.44, 2.199], [-3.076, 7.103, 2.199], [0.0, 1.776, 2.199], [-1.538, 4.44, 2.199], [0.0, 7.103, 2.199], [3.076, 1.776, 2.199], [1.538, 4.44, 2.199], [1.538, 6.215, 2.83], [4.614, 0.888, 2.83], [3.076, 3.552, 2.83], [4.614, 6.215, 2.83], [7.69, 0.888, 2.83], [6.152, 3.552, 2.83], [-1.538, 6.215, 2.83], [1.538, 0.888, 2.83], [0.0, 3.552, 2.83], [1.541, 6.213, 4.726], [4.609, 0.891, 4.724], [3.069, 3.552, 4.725], [4.616, 6.21, 4.726], [7.686, 0.888, 4.734], [6.15, 3.556, 4.726], [-1.538, 6.216, 4.722], [1.538, 0.889, 4.727], [-0.0, 3.549, 4.73], [3.083, 7.096, 5.35], [6.144, 1.785, 5.348], [4.604, 4.433, 5.35], [-3.077, 7.105, 5.344], [-0.002, 1.771, 5.354], [-1.537, 4.44, 5.344], [0.001, 7.105, 5.334], [3.074, 1.782, 5.353], [1.536, 4.44, 5.357], [0.007, 7.113, 7.21], [-3.07, 7.104, 7.229], [-1.537, 4.44, 7.233], [6.144, 1.791, 7.243], [3.068, 1.784, 7.246], [3.09, 7.084, 7.246], [4.596, 4.43, 7.248], [1.532, 4.44, 7.258], [-0.005, 1.768, 7.253], [6.167, 0.004, 7.822], [6.131, 5.323, 7.834], [3.088, 0.006, 7.844], [-0.003, 5.351, 7.853], [-1.536, 2.664, 7.867], [1.523, 2.66, 7.89], [-4.602, 7.981, 7.879], [3.071, 5.312, 7.911], [4.598, 2.664, 7.908], [6.208, 0.026, 9.676], [6.12, 5.322, 9.688], [3.118, 0.025, 9.722], [-0.001, 5.376, 9.725], [1.505, 2.652, 9.784], [-1.516, 2.66, 9.791], [-4.578, 7.986, 9.803], [3.083, 5.298, 9.845], [4.593, 2.677, 9.851], [-1.581, 4.485, 10.248], [0.073, 7.229, 10.386], [-2.966, 7.06, 10.348], [6.182, 1.754, 10.368], [3.075, 7.127, 10.368], [1.501, 4.41, 10.407], [3.019, 1.757, 10.443], [0.01, 1.757, 10.518], [4.67, 4.461, 10.595], [-0.153, 5.444, 12.031], [2.716, 5.722, 12.388], [5.008, 7.258, 12.427], [7.388, 3.168, 12.42], [4.962, 1.838, 12.493], [2.666, 1.821, 12.46], [0.814, 7.537, 12.569], [-2.445, 5.658, 12.638], [-0.229, 1.549, 12.582], [3.204, 3.485, 12.747], [-1.428, 7.608, 13.114], [1.039, 3.405, 13.153], [5.029, 4.538, 13.471], [7.247, 0.483, 13.615], [-3.066, 6.437, 14.288], [-0.784, 2.427, 14.236], [2.781, 4.455, 14.351], [0.945, 0.823, 14.419], [5.027, 0.435, 14.29], [1.015, 6.164, 14.427], [-1.386, 4.815, 14.45], [3.323, 2.17, 14.574], [6.146, 2.522, 15.066], [3.845, 6.521, 15.049], [0.915, 3.565, 15.718], [-1.372, 7.561, 15.723], [-1.442, 3.64, 16.546], [-3.716, 7.653, 16.533], [2.043, 5.646, 16.537], [4.369, 1.647, 16.599], [3.8, 3.964, 16.419], [1.46, 7.938, 16.371], [8.428, 1.301, 16.361], [6.1, 5.304, 16.384], [2.086, 1.601, 17.116], [-0.236, 5.578, 17.094], [6.076, 2.647, 17.757], [3.765, 6.644, 17.722], [3.802, 2.589, 18.33], [1.492, 6.577, 18.266], [-1.966, 4.589, 18.276], [0.352, 0.588, 18.276], [-0.261, 2.932, 18.445], [-2.56, 6.946, 18.465], [4.378, 0.281, 18.479], [2.059, 4.275, 18.448], [7.237, 0.689, 19.091], [4.892, 4.674, 19.115], [2.014, 1.697, 19.82], [-0.32, 5.721, 19.789]]}}, {"contact_face": "(301)", "contact_strains_percent": [0.6, -3.8], "area_angstrom2": 41.0, "formula": "C45B15Mo30Si48", "electron_barrier_eV": 1.14, "hole_barrier_eV": 2.0, "interface_energy_J_per_m2": 2.43, "rough_electron_barrier_at_the_opposite_face_eV": 2.2, "k_mesh": [6, 4, 1], "largest_force_eV_per_angstrom": 0.078, "relaxation_settled": true, "thickest_mixed_layer_angstrom": 0.0, "contact_atoms": 45, "contact_atoms_over_3.6_angstrom_from_the_semiconductors": 29, "structure_from_the_learned_potential": {"lattice_angstrom": [[0.0, 5.327, 0.0], [-7.689, -2.664, 0.0], [-0.901, -0.991, 37.371]], "species": ["B", "Mo", "Mo", "B", "Mo", "Mo", "B", "Mo", "Mo", "Mo", "Mo", "Si", "Si", "Si", "C", "C", "C", "C", "C", "Si", "Si", "Si", "Si", "Si", "C", "C", "C", "C", "C", "Si", "Si", "Si", "Si", "Si", "C", "C", "C", "C", "C", "Si", "Si", "Si", "Si", "Si", "C", "C", "C", "C", "C", "Si", "Si", "Si", "Si", "Si", "C", "C", "C", "C", "C", "Si", "Si", "Si", "Si", "Si", "C", "C", "C", "C", "C", "Si", "Si", "Si", "Si", "Si", "C", "C", "C", "C", "C", "Si", "Si", "Si", "Si", "Si", "C", "C", "C", "C", "C", "Si", "Si", "Si", "Si", "Si", "C", "C", "C", "C", "C", "Si", "Si", "Si", "Si", "Si", "B", "Mo", "B", "Mo", "B", "Mo", "Mo", "B", "Mo", "Mo", "B", "Mo", "Mo", "B", "Mo", "Mo", "B", "Mo", "Mo", "B", "Mo", "Mo", "B", "Mo", "Mo", "B", "Mo", "Mo", "B", "Mo", "Mo", "B", "Mo", "Mo"], "cartesian_positions_angstrom": [[-7.585, 2.208, -15.906], [-6.347, 0.338, -15.406], [-3.827, 1.341, -15.5], [-2.557, -0.438, -14.94], [-0.931, 1.254, -14.527], [-5.972, 3.018, -14.294], [-4.529, -0.46, -14.186], [-0.651, 4.03, -13.867], [-3.179, 3.082, -13.736], [-2.948, 0.309, -12.735], [-6.335, 0.021, -12.662], [-7.526, -2.326, -12.189], [-4.779, 2.062, -12.16], [-1.318, 2.418, -12.128], [-3.068, 0.014, -10.5], [-6.17, 0.011, -10.413], [-4.64, 2.629, -10.362], [-7.672, -2.636, -10.33], [-1.526, 2.649, -10.294], [-4.611, -0.877, -9.883], [-1.557, 4.464, -9.82], [-3.083, 1.742, -9.774], [-6.164, 1.749, -9.734], [-7.652, -0.866, -9.704], [-4.611, -0.891, -7.927], [-1.543, 4.446, -7.898], [-3.08, 1.765, -7.877], [-6.159, 1.769, -7.85], [-7.682, -0.886, -7.833], [-3.081, 3.551, -7.273], [-4.614, 0.872, -7.255], [-6.136, -1.775, -7.247], [-1.541, 0.884, -7.244], [-0.011, 3.558, -7.234], [-1.538, 0.886, -5.345], [-6.145, -1.775, -5.347], [-7.694, 0.892, -5.339], [-3.077, 3.55, -5.361], [-4.613, 0.881, -5.351], [-7.688, -0.888, -4.729], [-4.611, -0.89, -4.728], [-6.149, 1.775, -4.729], [-1.543, 4.439, -4.727], [-3.077, 1.775, -4.732], [-7.69, -0.888, -2.836], [-4.614, -0.888, -2.836], [-6.152, 1.776, -2.836], [-1.538, 4.44, -2.836], [-3.076, 1.776, -2.836], [-6.152, 0.0, -2.205], [-3.076, 0.0, -2.205], [-4.614, 2.664, -2.205], [0.0, 0.0, -2.205], [-1.538, 2.664, -2.205], [-6.152, 0.0, -0.312], [-3.076, 0.0, -0.312], [-4.614, 2.664, -0.312], [0.0, 0.0, -0.312], [-1.538, 2.664, -0.312], [-7.69, -0.888, 0.312], [-4.614, -0.888, 0.312], [-6.152, 1.776, 0.312], [-1.538, 4.44, 0.312], [-3.076, 1.776, 0.312], [-7.69, -0.888, 2.199], [-4.614, -0.888, 2.199], [-6.152, 1.776, 2.199], [-1.538, 4.44, 2.199], [-3.076, 1.776, 2.199], [-1.538, 0.888, 2.83], [-6.152, -1.776, 2.83], [-7.69, 0.888, 2.83], [-3.076, 3.552, 2.83], [-4.614, 0.888, 2.83], [-1.534, 0.888, 4.731], [-6.15, -1.771, 4.732], [-7.693, 0.889, 4.726], [-3.078, 3.551, 4.733], [-4.611, 0.891, 4.725], [-7.687, -0.882, 5.353], [-4.612, -0.879, 5.351], [-6.154, 1.774, 5.337], [-1.543, 4.44, 5.35], [-3.07, 1.771, 5.352], [-6.157, 1.773, 7.222], [-1.545, 4.438, 7.243], [-4.61, -0.872, 7.251], [-7.682, -0.879, 7.253], [-3.069, 1.765, 7.252], [-4.62, 2.665, 7.822], [-0.004, 5.324, 7.85], [-6.146, 0.016, 7.885], [-1.539, 2.668, 7.88], [-3.065, -0.008, 7.908], [-4.637, 2.666, 9.676], [-0.004, 5.323, 9.728], [-1.548, 2.663, 9.784], [-6.155, 0.019, 9.82], [-3.061, -0.005, 9.854], [-0.023, 1.753, 10.36], [-4.628, -0.945, 10.366], [-3.127, 1.821, 10.384], [-6.156, 1.86, 10.402], [-1.474, 4.415, 10.472], [-7.593, -1.279, 12.308], [-5.941, 0.251, 12.301], [-3.262, 1.91, 12.365], [-3.17, -0.385, 12.382], [-1.638, 1.317, 12.922], [-5.505, 3.013, 13.07], [-0.394, 4.742, 13.292], [-4.226, 1.209, 13.716], [-2.614, 3.02, 14.148], [-7.701, -0.453, 14.274], [-6.065, 1.241, 14.406], [-4.816, -0.615, 14.984], [-2.277, 0.38, 14.994], [-0.992, 3.913, 15.53], [-4.47, 2.16, 15.873], [-7.05, -2.4, 15.811], [-2.884, 3.893, 16.274], [-6.719, 0.379, 16.674], [-1.562, 2.083, 16.832], [-5.451, -1.454, 17.232], [-1.238, 4.841, 17.652], [-3.84, 0.268, 17.568], [-7.295, -1.451, 17.958], [-3.528, 3.028, 18.412], [-6.022, 2.052, 18.549], [-2.237, 1.206, 18.992], [-5.708, -0.508, 19.38], [-0.601, 2.922, 19.318], [-4.082, 1.201, 19.708], [-0.281, 0.353, 20.16], [-2.786, -0.614, 20.292], [-6.695, 1.206, 20.785], [-2.471, 2.149, 21.104], [-5.095, 2.909, 21.054]]}, "structure_relaxed_in_r2scan": {"lattice_angstrom": [[0.0, 5.327, 0.0], [-7.689, -2.664, 0.0], [-0.909, -1.008, 37.401]], "species": ["B", "Mo", "Mo", "B", "Mo", "Mo", "B", "Mo", "Mo", "Mo", "Mo", "Si", "Si", "Si", "C", "C", "C", "C", "C", "Si", "Si", "Si", "Si", "Si", "C", "C", "C", "C", "C", "Si", "Si", "Si", "Si", "Si", "C", "C", "C", "C", "C", "Si", "Si", "Si", "Si", "Si", "C", "C", "C", "C", "C", "Si", "Si", "Si", "Si", "Si", "C", "C", "C", "C", "C", "Si", "Si", "Si", "Si", "Si", "C", "C", "C", "C", "C", "Si", "Si", "Si", "Si", "Si", "C", "C", "C", "C", "C", "Si", "Si", "Si", "Si", "Si", "C", "C", "C", "C", "C", "Si", "Si", "Si", "Si", "Si", "C", "C", "C", "C", "C", "Si", "Si", "Si", "Si", "Si", "B", "Mo", "B", "Mo", "B", "Mo", "Mo", "B", "Mo", "Mo", "B", "Mo", "Mo", "B", "Mo", "Mo", "B", "Mo", "Mo", "B", "Mo", "Mo", "B", "Mo", "Mo", "B", "Mo", "Mo", "B", "Mo", "Mo", "B", "Mo", "Mo"], "cartesian_positions_angstrom": [[-7.573, 2.219, -15.889], [-6.301, 0.367, -15.439], [-3.794, 1.314, -15.459], [-2.467, -0.447, -14.987], [-0.92, 1.259, -14.515], [-5.99, 3.038, -14.282], [-4.564, -0.452, -14.149], [-0.628, 3.983, -13.858], [-3.186, 3.085, -13.757], [-2.932, 0.277, -12.751], [-6.354, -0.003, -12.661], [-7.535, -2.355, -12.177], [-4.758, 2.054, -12.153], [-1.358, 2.425, -12.115], [-3.059, 0.021, -10.502], [-6.172, 0.021, -10.417], [-4.633, 2.631, -10.368], [-7.664, -2.629, -10.331], [-1.521, 2.646, -10.291], [-4.611, -0.873, -9.877], [-1.546, 4.464, -9.81], [-3.083, 1.747, -9.76], [-6.152, 1.757, -9.726], [-7.653, -0.864, -9.698], [-4.613, -0.887, -7.924], [-1.544, 4.447, -7.894], [-3.082, 1.768, -7.87], [-6.162, 1.775, -7.847], [-7.685, -0.882, -7.828], [-3.084, 3.555, -7.27], [-4.617, 0.877, -7.251], [-6.14, -1.771, -7.244], [-1.543, 0.886, -7.241], [-0.011, 3.56, -7.232], [-1.54, 0.887, -5.344], [-6.146, -1.774, -5.345], [-7.696, 0.893, -5.338], [-3.079, 3.552, -5.36], [-4.617, 0.883, -5.35], [-7.69, -0.887, -4.729], [-4.612, -0.888, -4.727], [-6.152, 1.777, -4.729], [-1.544, 4.44, -4.727], [-3.079, 1.776, -4.733], [-7.69, -0.888, -2.836], [-4.614, -0.888, -2.836], [-6.152, 1.776, -2.836], [-1.538, 4.44, -2.836], [-3.076, 1.776, -2.836], [-6.152, 0.0, -2.205], [-3.076, 0.0, -2.205], [-4.614, 2.664, -2.205], [0.0, 0.0, -2.205], [-1.538, 2.664, -2.205], [-6.152, 0.0, -0.312], [-3.076, 0.0, -0.312], [-4.614, 2.664, -0.312], [0.0, 0.0, -0.312], [-1.538, 2.664, -0.312], [-7.69, -0.888, 0.312], [-4.614, -0.888, 0.312], [-6.152, 1.776, 0.312], [-1.538, 4.44, 0.312], [-3.076, 1.776, 0.312], [-7.69, -0.888, 2.199], [-4.614, -0.888, 2.199], [-6.152, 1.776, 2.199], [-1.538, 4.44, 2.199], [-3.076, 1.776, 2.199], [-1.538, 0.888, 2.83], [-6.152, -1.776, 2.83], [-7.69, 0.888, 2.83], [-3.076, 3.552, 2.83], [-4.614, 0.888, 2.83], [-1.535, 0.892, 4.73], [-6.152, -1.769, 4.73], [-7.694, 0.892, 4.724], [-3.079, 3.554, 4.733], [-4.613, 0.894, 4.724], [-7.687, -0.878, 5.351], [-4.615, -0.874, 5.347], [-6.156, 1.778, 5.335], [-1.542, 4.443, 5.348], [-3.073, 1.775, 5.349], [-6.16, 1.782, 7.218], [-1.543, 4.445, 7.24], [-4.614, -0.865, 7.246], [-7.685, -0.871, 7.25], [-3.072, 1.777, 7.246], [-4.626, 2.674, 7.823], [-0.005, 5.334, 7.853], [-6.15, 0.026, 7.878], [-1.539, 2.676, 7.881], [-3.067, 0.002, 7.888], [-4.636, 2.681, 9.675], [-0.004, 5.34, 9.729], [-1.548, 2.674, 9.779], [-6.161, 0.04, 9.819], [-3.06, 0.014, 9.823], [-0.03, 1.768, 10.381], [-4.623, -0.924, 10.356], [-3.127, 1.837, 10.395], [-6.157, 1.883, 10.41], [-1.484, 4.425, 10.476], [-7.563, -1.31, 12.328], [-5.937, 0.242, 12.324], [-3.277, 1.935, 12.371], [-3.19, -0.429, 12.434], [-1.636, 1.292, 12.945], [-5.536, 2.967, 13.119], [-0.425, 4.705, 13.316], [-4.223, 1.172, 13.727], [-2.632, 2.964, 14.182], [-7.704, -0.494, 14.29], [-6.102, 1.198, 14.442], [-4.819, -0.63, 15.03], [-2.292, 0.316, 15.024], [-0.965, 3.883, 15.532], [-4.508, 2.125, 15.883], [-7.05, -2.412, 15.87], [-2.944, 3.862, 16.335], [-6.721, 0.335, 16.716], [-1.582, 2.076, 16.851], [-5.41, -1.466, 17.253], [-1.233, 4.8, 17.656], [-3.824, 0.264, 17.632], [-7.33, -1.463, 18.008], [-3.511, 2.98, 18.466], [-6.014, 2.057, 18.563], [-2.17, 1.183, 19.012], [-5.682, -0.53, 19.387], [-0.576, 2.917, 19.374], [-4.09, 1.184, 19.776], [-0.249, 0.327, 20.204], [-2.754, -0.62, 20.32], [-6.633, 1.211, 20.808], [-2.443, 2.11, 21.139], [-5.064, 2.913, 21.136]]}}, {"contact_face": "(110)", "contact_strains_percent": [3.9, -1.1], "area_angstrom2": 57.4, "formula": "C63B18Mo42Si70", "electron_barrier_eV": 1.48, "hole_barrier_eV": 1.66, "interface_energy_J_per_m2": 2.41, "rough_electron_barrier_at_the_opposite_face_eV": 1.32, "k_mesh": [4, 4, 1], "largest_force_eV_per_angstrom": 0.119, "relaxation_settled": true, "thickest_mixed_layer_angstrom": 0.0, "contact_atoms": 60, "contact_atoms_over_3.6_angstrom_from_the_semiconductors": 42, "structure_from_the_learned_potential": {"lattice_angstrom": [[-1.538, 7.991, 0.0], [-6.152, -5.327, 0.0], [2.594, 1.762, 38.017]], "species": ["Mo", "Mo", "Mo", "B", "B", "B", "B", "B", "B", "Mo", "Mo", "Mo", "Mo", "Mo", "Mo", "Mo", "Mo", "Mo", "Si", "Si", "Si", "Si", "Si", "Si", "Si", "C", "C", "C", "C", "C", "C", "C", "Si", "Si", "Si", "Si", "Si", "Si", "Si", "C", "C", "C", "C", "C", "C", "C", "Si", "Si", "Si", "Si", "Si", "Si", "Si", "C", "C", "C", "C", "C", "C", "C", "Si", "Si", "Si", "Si", "Si", "Si", "Si", "C", "C", "C", "C", "C", "C", "C", "Si", "Si", "Si", "Si", "Si", "Si", "Si", "C", "C", "C", "C", "C", "C", "C", "Si", "Si", "Si", "Si", "Si", "Si", "Si", "C", "C", "C", "C", "C", "C", "C", "Si", "Si", "Si", "Si", "Si", "Si", "Si", "C", "C", "C", "C", "C", "C", "C", "Si", "Si", "Si", "Si", "Si", "Si", "Si", "C", "C", "C", "C", "C", "C", "C", "Si", "Si", "Si", "Si", "Si", "Si", "Si", "C", "C", "C", "C", "C", "C", "C", "Si", "Si", "Si", "Si", "Si", "Si", "Si", "Mo", "Mo", "Mo", "Mo", "Mo", "Mo", "Mo", "Mo", "Mo", "B", "B", "B", "B", "B", "B", "Mo", "Mo", "Mo", "Mo", "Mo", "Mo", "Mo", "Mo", "Mo", "Mo", "Mo", "Mo", "B", "B", "B", "B", "B", "B", "Mo", "Mo", "Mo", "Mo", "Mo", "Mo", "Mo", "Mo", "Mo"], "cartesian_positions_angstrom": [[-4.662, -1.832, -16.543], [-1.499, 7.123, -16.521], [-3.071, 2.649, -16.501], [-2.193, 4.854, -15.924], [-5.365, 2.283, -15.915], [-3.705, 0.241, -15.909], [-2.376, -1.223, -15.889], [-0.919, 3.301, -15.886], [-5.258, -4.086, -15.859], [-6.062, 0.043, -15.26], [-4.524, 4.504, -15.232], [-1.511, 0.918, -15.208], [-3.956, 1.579, -14.042], [-2.435, 6.441, -14.034], [-5.863, -2.706, -14.03], [-3.642, -1.133, -13.97], [-2.17, 3.784, -13.931], [-6.362, 2.736, -13.923], [-6.318, -0.04, -12.674], [-4.333, -2.996, -12.211], [-4.42, 3.066, -12.208], [-3.488, 5.278, -12.206], [-2.714, 0.158, -12.188], [-0.314, 0.232, -12.188], [-1.579, 2.267, -12.182], [-6.166, -0.007, -10.62], [-4.61, -2.716, -10.354], [-4.568, 2.689, -10.351], [-3.062, 0.002, -10.347], [-3.119, 5.354, -10.348], [-0.014, 0.01, -10.347], [-1.544, 2.642, -10.342], [-6.14, 1.768, -9.871], [-4.63, -0.898, -9.87], [-1.547, 4.448, -9.855], [-6.153, -3.556, -9.712], [-3.074, 1.772, -9.707], [-1.54, -0.884, -9.708], [-4.613, 4.439, -9.666], [-4.63, -0.886, -7.939], [-6.15, 1.759, -7.939], [-1.53, 4.446, -7.93], [-6.151, -3.557, -7.845], [-3.074, 1.775, -7.843], [-1.542, -0.887, -7.844], [-4.615, 4.438, -7.82], [-4.623, 0.88, -7.261], [-6.152, -1.769, -7.259], [-1.53, 6.21, -7.26], [-3.093, -1.767, -7.237], [-6.153, 3.53, -7.237], [-3.061, 3.557, -7.234], [-1.538, 0.887, -7.213], [-1.538, 0.888, -5.332], [-3.067, 3.555, -5.345], [-6.15, -1.772, -5.359], [-1.534, 6.211, -5.36], [-3.084, -1.77, -5.347], [-4.618, 0.886, -5.36], [-6.152, 3.54, -5.346], [-6.149, -3.551, -4.723], [-1.533, 4.44, -4.722], [-4.618, -0.885, -4.722], [-6.153, 1.77, -4.722], [-1.537, -0.892, -4.724], [-3.079, 1.775, -4.724], [-4.614, 4.439, -4.726], [-6.152, -3.552, -2.836], [-1.538, 4.44, -2.836], [-4.614, -0.888, -2.836], [-6.152, 1.776, -2.836], [-1.538, -0.888, -2.836], [-3.076, 1.776, -2.836], [-4.614, 4.44, -2.836], [-4.614, -2.664, -2.205], [-6.152, 0.0, -2.205], [-3.076, 0.0, -2.205], [-4.614, 2.664, -2.205], [0.0, 0.0, -2.205], [-1.538, 2.664, -2.205], [-3.076, 5.327, -2.205], [-4.614, -2.664, -0.312], [-6.152, 0.0, -0.312], [-3.076, 0.0, -0.312], [-4.614, 2.664, -0.312], [0.0, 0.0, -0.312], [-1.538, 2.664, -0.312], [-3.076, 5.327, -0.312], [-6.152, -3.552, 0.312], [-1.538, 4.44, 0.312], [-4.614, -0.888, 0.312], [-6.152, 1.776, 0.312], [-1.538, -0.888, 0.312], [-3.076, 1.776, 0.312], [-4.614, 4.44, 0.312], [-6.152, -3.552, 2.199], [-1.538, 4.44, 2.199], [-4.614, -0.888, 2.199], [-6.152, 1.776, 2.199], [-1.538, -0.888, 2.199], [-3.076, 1.776, 2.199], [-4.614, 4.44, 2.199], [-1.538, 0.888, 2.83], [-3.076, 3.552, 2.83], [-6.152, -1.776, 2.83], [-1.538, 6.215, 2.83], [-3.076, -1.776, 2.83], [-4.614, 0.888, 2.83], [-6.152, 3.552, 2.83], [-1.529, 0.888, 4.735], [-3.083, 3.556, 4.723], [-6.157, -1.78, 4.735], [-1.536, 6.208, 4.721], [-3.069, -1.769, 4.722], [-4.613, 0.889, 4.725], [-6.154, 3.562, 4.736], [-6.152, -3.549, 5.382], [-1.55, 4.432, 5.352], [-4.613, -0.894, 5.338], [-6.157, 1.78, 5.336], [-1.524, -0.893, 5.349], [-3.069, 1.781, 5.337], [-4.616, 4.456, 5.352], [-6.16, 1.778, 7.216], [-4.609, -0.896, 7.219], [-3.069, 1.785, 7.218], [-4.616, 4.469, 7.249], [-1.513, -0.897, 7.244], [-1.56, 4.427, 7.249], [-6.152, -3.547, 7.315], [-4.62, 2.679, 7.803], [-3.058, -0.001, 7.803], [-6.16, -0.011, 7.808], [-3.075, 5.332, 7.911], [-4.606, -2.645, 7.922], [-7.678, 2.652, 7.915], [-1.558, 2.665, 7.924], [-4.632, 2.69, 9.652], [-3.038, -0.006, 9.652], [-6.165, -0.03, 9.659], [-3.074, 5.334, 9.856], [-4.598, -2.631, 9.873], [-7.665, 2.638, 9.859], [-1.577, 2.66, 9.874], [-3.213, 1.7, 10.324], [-4.598, -0.752, 10.324], [-6.036, 1.7, 10.322], [-4.611, 4.387, 10.452], [-6.15, -3.548, 10.489], [-1.496, 4.466, 10.469], [-1.568, -0.852, 10.47], [-3.113, 5.301, 12.37], [-4.284, -2.045, 12.401], [-2.403, 2.671, 12.432], [-7.193, 1.817, 12.495], [-4.59, 0.82, 12.571], [-6.248, -3.704, 12.981], [-2.165, -0.152, 13.488], [-4.967, 3.523, 13.626], [-6.589, -0.78, 13.64], [-2.924, -2.162, 14.295], [-2.67, 3.904, 14.335], [-4.234, -0.686, 14.313], [-5.948, 1.449, 14.382], [-1.454, 2.538, 14.451], [-7.081, 2.844, 14.474], [-2.076, 6.182, 14.945], [-3.575, 1.709, 14.953], [-5.113, -2.71, 15.053], [-6.059, 2.626, 16.398], [-3.016, -0.894, 16.288], [-1.508, 3.581, 16.384], [-5.579, -0.023, 16.216], [-4.065, 4.431, 16.207], [-0.948, 0.901, 16.09], [-1.952, 6.259, 17.602], [-5.018, -2.628, 17.636], [-3.471, 1.81, 17.604], [-4.407, -0.332, 18.222], [-2.906, 4.139, 18.232], [-5.985, -4.749, 18.189], [-2.657, -2.354, 18.227], [-1.096, 2.041, 18.187], [-5.72, 1.164, 18.231], [-2.037, -0.047, 18.84], [-6.653, -0.93, 18.86], [-5.103, 3.513, 18.871], [-4.549, 0.902, 20.174], [-3.004, 5.329, 20.196], [-6.081, -3.561, 20.18], [-4.033, -1.757, 20.195], [-2.468, 2.662, 20.16], [-7.103, 1.793, 20.186]]}, "structure_relaxed_in_r2scan": {"lattice_angstrom": [[-1.538, 7.991, 0.0], [-6.152, -5.327, 0.0], [2.528, 1.726, 38.125]], "species": ["Mo", "Mo", "Mo", "B", "B", "B", "B", "B", "B", "Mo", "Mo", "Mo", "Mo", "Mo", "Mo", "Mo", "Mo", "Mo", "Si", "Si", "Si", "Si", "Si", "Si", "Si", "C", "C", "C", "C", "C", "C", "C", "Si", "Si", "Si", "Si", "Si", "Si", "Si", "C", "C", "C", "C", "C", "C", "C", "Si", "Si", "Si", "Si", "Si", "Si", "Si", "C", "C", "C", "C", "C", "C", "C", "Si", "Si", "Si", "Si", "Si", "Si", "Si", "C", "C", "C", "C", "C", "C", "C", "Si", "Si", "Si", "Si", "Si", "Si", "Si", "C", "C", "C", "C", "C", "C", "C", "Si", "Si", "Si", "Si", "Si", "Si", "Si", "C", "C", "C", "C", "C", "C", "C", "Si", "Si", "Si", "Si", "Si", "Si", "Si", "C", "C", "C", "C", "C", "C", "C", "Si", "Si", "Si", "Si", "Si", "Si", "Si", "C", "C", "C", "C", "C", "C", "C", "Si", "Si", "Si", "Si", "Si", "Si", "Si", "C", "C", "C", "C", "C", "C", "C", "Si", "Si", "Si", "Si", "Si", "Si", "Si", "Mo", "Mo", "Mo", "Mo", "Mo", "Mo", "Mo", "Mo", "Mo", "B", "B", "B", "B", "B", "B", "Mo", "Mo", "Mo", "Mo", "Mo", "Mo", "Mo", "Mo", "Mo", "Mo", "Mo", "Mo", "B", "B", "B", "B", "B", "B", "Mo", "Mo", "Mo", "Mo", "Mo", "Mo", "Mo", "Mo", "Mo"], "cartesian_positions_angstrom": [[-4.655, -1.862, -16.547], [-1.511, 7.073, -16.512], [-3.051, 2.625, -16.531], [-2.153, 4.803, -15.906], [-5.401, 2.297, -15.894], [-3.698, 0.22, -15.881], [-2.37, -1.236, -15.86], [-0.902, 3.302, -15.861], [-5.23, -4.148, -15.853], [-6.034, 0.044, -15.288], [-4.512, 4.464, -15.254], [-1.506, 0.927, -15.254], [-3.929, 1.581, -14.029], [-2.396, 6.454, -14.027], [-5.838, -2.719, -14.035], [-3.663, -1.176, -13.956], [-2.173, 3.802, -13.919], [-6.351, 2.697, -13.897], [-6.253, -0.005, -12.649], [-4.337, -3.023, -12.2], [-4.431, 3.051, -12.186], [-3.494, 5.289, -12.22], [-2.724, 0.144, -12.205], [-0.318, 0.226, -12.184], [-1.572, 2.261, -12.194], [-6.158, -0.002, -10.609], [-4.609, -2.717, -10.353], [-4.565, 2.689, -10.34], [-3.059, 0.008, -10.353], [-3.12, 5.353, -10.359], [-0.018, 0.01, -10.342], [-1.544, 2.639, -10.349], [-6.139, 1.768, -9.862], [-4.629, -0.898, -9.868], [-1.541, 4.45, -9.862], [-6.154, -3.557, -9.712], [-3.07, 1.771, -9.707], [-1.543, -0.884, -9.712], [-4.61, 4.441, -9.667], [-4.626, -0.882, -7.932], [-6.151, 1.762, -7.929], [-1.529, 4.449, -7.929], [-6.15, -3.555, -7.844], [-3.074, 1.776, -7.84], [-1.543, -0.885, -7.844], [-4.613, 4.439, -7.818], [-4.623, 0.883, -7.26], [-6.151, -1.767, -7.263], [-1.533, 6.212, -7.26], [-3.091, -1.766, -7.239], [-6.152, 3.534, -7.238], [-3.059, 3.559, -7.237], [-1.538, 0.889, -7.215], [-1.539, 0.889, -5.333], [-3.065, 3.557, -5.346], [-6.152, -1.771, -5.362], [-1.535, 6.214, -5.359], [-3.085, -1.768, -5.347], [-4.617, 0.885, -5.359], [-6.152, 3.542, -5.346], [-6.15, -3.549, -4.724], [-1.532, 4.443, -4.722], [-4.619, -0.885, -4.722], [-6.152, 1.77, -4.722], [-1.538, -0.889, -4.724], [-3.079, 1.778, -4.724], [-4.613, 4.44, -4.727], [-6.152, -3.552, -2.836], [-1.538, 4.44, -2.836], [-4.614, -0.888, -2.836], [-6.152, 1.776, -2.836], [-1.538, -0.888, -2.836], [-3.076, 1.776, -2.836], [-4.614, 4.44, -2.836], [-4.614, -2.664, -2.205], [-6.152, 0.0, -2.205], [-3.076, 0.0, -2.205], [-4.614, 2.664, -2.205], [0.0, 0.0, -2.205], [-1.538, 2.664, -2.205], [-3.076, 5.327, -2.205], [-4.614, -2.664, -0.312], [-6.152, 0.0, -0.312], [-3.076, 0.0, -0.312], [-4.614, 2.664, -0.312], [0.0, 0.0, -0.312], [-1.538, 2.664, -0.312], [-3.076, 5.327, -0.312], [-6.152, -3.552, 0.312], [-1.538, 4.44, 0.312], [-4.614, -0.888, 0.312], [-6.152, 1.776, 0.312], [-1.538, -0.888, 0.312], [-3.076, 1.776, 0.312], [-4.614, 4.44, 0.312], [-6.152, -3.552, 2.199], [-1.538, 4.44, 2.199], [-4.614, -0.888, 2.199], [-6.152, 1.776, 2.199], [-1.538, -0.888, 2.199], [-3.076, 1.776, 2.199], [-4.614, 4.44, 2.199], [-1.538, 0.888, 2.83], [-3.076, 3.552, 2.83], [-6.152, -1.776, 2.83], [-1.538, 6.215, 2.83], [-3.076, -1.776, 2.83], [-4.614, 0.888, 2.83], [-6.152, 3.552, 2.83], [-1.526, 0.896, 4.732], [-3.077, 3.556, 4.72], [-6.146, -1.777, 4.731], [-1.532, 6.212, 4.718], [-3.068, -1.768, 4.719], [-4.609, 0.892, 4.727], [-6.154, 3.557, 4.73], [-6.145, -3.545, 5.387], [-1.538, 4.435, 5.35], [-4.605, -0.887, 5.353], [-6.152, 1.779, 5.352], [-1.522, -0.884, 5.349], [-3.067, 1.783, 5.354], [-4.615, 4.451, 5.347], [-6.152, 1.78, 7.235], [-4.605, -0.884, 7.24], [-3.066, 1.786, 7.24], [-4.615, 4.457, 7.232], [-1.513, -0.881, 7.232], [-1.545, 4.43, 7.235], [-6.143, -3.542, 7.316], [-4.614, 2.681, 7.842], [-3.049, 0.002, 7.845], [-6.161, -0.006, 7.845], [-3.073, 5.336, 7.861], [-4.588, -2.642, 7.921], [-7.676, 2.656, 7.926], [-1.548, 2.676, 7.932], [-4.624, 2.683, 9.706], [-3.036, -0.013, 9.709], [-6.184, -0.024, 9.708], [-3.083, 5.331, 9.735], [-4.58, -2.636, 9.876], [-7.678, 2.655, 9.863], [-1.555, 2.672, 9.878], [-3.167, 1.713, 10.373], [-4.612, -0.772, 10.359], [-6.076, 1.726, 10.376], [-4.556, 4.412, 10.466], [-6.136, -3.532, 10.52], [-1.574, 4.484, 10.486], [-1.551, -0.92, 10.491], [-3.092, 5.276, 12.643], [-4.262, -2.062, 12.514], [-2.544, 2.69, 12.599], [-7.271, 1.727, 12.628], [-4.719, 0.757, 12.654], [-6.262, -3.682, 13.014], [-2.175, -0.081, 13.674], [-5.075, 3.453, 13.765], [-6.672, -0.87, 13.732], [-3.002, -2.164, 14.426], [-2.72, 3.808, 14.531], [-4.299, -0.729, 14.424], [-6.035, 1.405, 14.497], [-1.515, 2.387, 14.559], [-7.241, 2.795, 14.581], [-2.163, 6.085, 15.118], [-3.662, 1.63, 15.083], [-5.185, -2.76, 15.168], [-6.155, 2.565, 16.513], [-3.099, -0.974, 16.434], [-1.579, 3.478, 16.506], [-5.645, -0.056, 16.302], [-4.12, 4.372, 16.322], [-1.031, 0.823, 16.255], [-2.025, 6.181, 17.755], [-5.096, -2.701, 17.781], [-3.555, 1.748, 17.745], [-4.486, -0.404, 18.337], [-2.97, 4.064, 18.348], [-6.053, -4.825, 18.314], [-2.744, -2.417, 18.359], [-1.18, 1.973, 18.314], [-5.797, 1.095, 18.34], [-2.102, -0.107, 18.948], [-6.724, -1.006, 18.949], [-5.153, 3.445, 18.975], [-4.638, 0.813, 20.284], [-3.072, 5.253, 20.313], [-6.163, -3.634, 20.3], [-4.09, -1.819, 20.353], [-2.525, 2.611, 20.304], [-7.156, 1.723, 20.33]]}}, {"contact_face": "(110)", "contact_strains_percent": [2.0, -2.9], "area_angstrom2": 73.7, "formula": "C72B25Mo54Si82", "electron_barrier_eV": 1.08, "hole_barrier_eV": 2.06, "interface_energy_J_per_m2": 2.59, "rough_electron_barrier_at_the_opposite_face_eV": 1.48, "k_mesh": [4, 4, 1], "largest_force_eV_per_angstrom": 0.105, "relaxation_settled": true, "thickest_mixed_layer_angstrom": 0.5, "contact_atoms": 79, "contact_atoms_over_3.6_angstrom_from_the_semiconductors": 53, "structure_from_the_learned_potential": {"lattice_angstrom": [[9.227, 0.0, 0.0], [-4.614, 7.991, 0.0], [1.924, -3.352, 35.653]], "species": ["Mo", "Mo", "Mo", "Mo", "B", "B", "B", "B", "B", "B", "B", "B", "Mo", "Mo", "Mo", "Mo", "Si", "Mo", "Mo", "Mo", "Mo", "Mo", "Mo", "Mo", "Si", "Si", "Si", "Si", "Si", "Si", "Si", "Si", "Si", "C", "C", "C", "C", "C", "C", "C", "C", "C", "Si", "Si", "Si", "Si", "Si", "Si", "Si", "Si", "Si", "C", "C", "C", "C", "C", "C", "C", "C", "C", "Si", "Si", "Si", "Si", "Si", "Si", "Si", "Si", "Si", "C", "C", "C", "C", "C", "C", "C", "C", "C", "Si", "Si", "Si", "Si", "Si", "Si", "Si", "Si", "Si", "C", "C", "C", "C", "C", "C", "C", "C", "C", "Si", "Si", "Si", "Si", "Si", "Si", "Si", "Si", "Si", "C", "C", "C", "C", "C", "C", "C", "C", "C", "Si", "Si", "Si", "Si", "Si", "Si", "Si", "Si", "Si", "C", "C", "C", "C", "C", "C", "C", "C", "C", "Si", "Si", "Si", "Si", "Si", "Si", "Si", "Si", "Si", "C", "C", "C", "C", "C", "C", "C", "C", "C", "Si", "Si", "Si", "Si", "Si", "Si", "Si", "Si", "Si", "C", "C", "C", "C", "C", "C", "C", "C", "C", "Si", "Si", "Si", "Si", "Si", "Si", "Si", "Si", "Si", "Mo", "Mo", "Mo", "Mo", "Mo", "Mo", "Mo", "B", "Mo", "Mo", "Mo", "Mo", "B", "B", "B", "B", "B", "B", "B", "B", "Mo", "Mo", "Mo", "Mo", "Mo", "Mo", "Mo", "Mo", "Mo", "Mo", "Mo", "Mo", "Mo", "Mo", "Mo", "Mo", "B", "B", "B", "B", "B", "B", "B", "B", "Mo", "Mo", "Mo", "Mo", "Mo", "Mo", "Mo", "Mo", "Mo", "Mo", "Mo", "Mo"], "cartesian_positions_angstrom": [[5.766, 4.173, -14.14], [8.101, 0.195, -14.117], [3.437, 0.186, -14.088], [1.164, 4.169, -14.07], [4.853, 6.232, -13.541], [2.084, 6.222, -13.504], [-2.522, 6.229, -13.506], [0.176, 6.229, -13.5], [7.122, 2.25, -13.49], [4.426, 2.259, -13.463], [-0.194, 2.241, -13.421], [2.519, 2.226, -13.343], [5.784, 0.301, -12.861], [-1.137, 4.274, -12.772], [3.443, 4.294, -12.752], [1.156, 0.317, -12.756], [3.51, 6.861, -11.934], [5.809, 2.973, -11.656], [-1.193, 6.795, -11.648], [1.136, 2.876, -11.512], [5.686, 5.633, -11.492], [3.706, 1.439, -11.443], [7.956, 1.473, -11.461], [1.192, 5.729, -11.459], [-1.618, 4.43, -10.117], [2.578, 7.39, -9.838], [4.418, 4.33, -9.757], [-3.074, 7.335, -9.74], [5.951, 1.501, -9.735], [0.14, 7.425, -9.728], [2.056, 4.41, -9.645], [0.282, 1.333, -9.632], [2.565, 2.066, -9.514], [-1.509, 4.416, -8.096], [3.052, 7.115, -7.97], [6.12, 1.771, -7.865], [-0.012, 7.132, -7.862], [4.634, 4.414, -7.859], [-3.043, 7.096, -7.85], [1.581, 4.452, -7.818], [0.009, 1.729, -7.811], [3.019, 1.807, -7.731], [0.015, 3.541, -7.33], [4.61, 6.216, -7.316], [-1.523, 6.184, -7.315], [6.18, 3.55, -7.313], [1.532, 6.232, -7.249], [7.67, 0.882, -7.246], [4.586, 0.904, -7.205], [3.096, 3.577, -7.138], [1.526, 0.856, -7.133], [1.539, 6.226, -5.356], [4.604, 0.894, -5.328], [3.085, 3.56, -5.288], [4.605, 6.22, -5.392], [7.68, 0.881, -5.355], [6.172, 3.555, -5.389], [-1.53, 6.194, -5.39], [1.535, 0.875, -5.284], [-0.001, 3.552, -5.398], [3.077, 7.102, -4.726], [6.152, 1.78, -4.727], [4.631, 4.449, -4.727], [-3.074, 7.082, -4.728], [-0.011, 1.779, -4.724], [-1.527, 4.432, -4.736], [-0.004, 7.1, -4.728], [3.073, 1.777, -4.694], [1.53, 4.447, -4.724], [3.076, 7.103, -2.836], [6.152, 1.776, -2.836], [4.614, 4.44, -2.836], [-3.076, 7.103, -2.836], [0.0, 1.776, -2.836], [-1.538, 4.44, -2.836], [0.0, 7.103, -2.836], [3.076, 1.776, -2.836], [1.538, 4.44, -2.836], [0.0, 0.0, -2.205], [7.69, 2.664, -2.205], [6.152, 5.327, -2.205], [-1.538, 7.991, -2.205], [1.538, 2.664, -2.205], [0.0, 5.327, -2.205], [1.538, 7.991, -2.205], [4.614, 2.664, -2.205], [3.076, 5.327, -2.205], [0.0, 0.0, -0.312], [7.69, 2.664, -0.312], [6.152, 5.327, -0.312], [-1.538, 7.991, -0.312], [1.538, 2.664, -0.312], [0.0, 5.327, -0.312], [1.538, 7.991, -0.312], [4.614, 2.664, -0.312], [3.076, 5.327, -0.312], [3.076, 7.103, 0.312], [6.152, 1.776, 0.312], [4.614, 4.44, 0.312], [-3.076, 7.103, 0.312], [0.0, 1.776, 0.312], [-1.538, 4.44, 0.312], [0.0, 7.103, 0.312], [3.076, 1.776, 0.312], [1.538, 4.44, 0.312], [3.076, 7.103, 2.199], [6.152, 1.776, 2.199], [4.614, 4.44, 2.199], [-3.076, 7.103, 2.199], [0.0, 1.776, 2.199], [-1.538, 4.44, 2.199], [0.0, 7.103, 2.199], [3.076, 1.776, 2.199], [1.538, 4.44, 2.199], [1.538, 6.215, 2.83], [4.614, 0.888, 2.83], [3.076, 3.552, 2.83], [4.614, 6.215, 2.83], [7.69, 0.888, 2.83], [6.152, 3.552, 2.83], [-1.538, 6.215, 2.83], [1.538, 0.888, 2.83], [0.0, 3.552, 2.83], [1.547, 6.215, 4.73], [4.616, 0.897, 4.729], [3.077, 3.554, 4.714], [4.606, 6.215, 4.73], [7.69, 0.89, 4.748], [6.146, 3.548, 4.73], [-1.537, 6.217, 4.723], [1.536, 0.896, 4.729], [0.006, 3.548, 4.73], [3.076, 7.105, 5.372], [6.151, 1.777, 5.371], [4.603, 4.435, 5.345], [-3.085, 7.109, 5.328], [0.001, 1.777, 5.371], [-1.538, 4.431, 5.328], [0.01, 7.109, 5.328], [3.076, 1.791, 5.343], [1.55, 4.435, 5.345], [-1.538, 4.427, 7.204], [-3.087, 7.112, 7.205], [0.012, 7.112, 7.205], [3.077, 1.805, 7.238], [1.559, 4.43, 7.241], [4.594, 4.43, 7.242], [0.0, 1.776, 7.293], [6.154, 1.775, 7.292], [3.076, 7.103, 7.296], [3.076, 0.017, 7.778], [0.009, 5.323, 7.784], [6.143, 5.324, 7.785], [-1.537, 2.678, 7.91], [1.528, 7.985, 7.912], [-4.603, 7.985, 7.913], [4.614, 2.667, 7.912], [1.54, 2.668, 7.912], [3.076, 5.324, 7.916], [3.075, 0.029, 9.613], [0.015, 5.318, 9.623], [6.135, 5.319, 9.624], [4.618, 2.664, 9.832], [1.531, 2.664, 9.832], [-1.539, 2.69, 9.853], [3.074, 5.324, 9.847], [1.516, 7.973, 9.87], [-4.596, 7.974, 9.87], [-0.136, 7.032, 10.298], [-2.941, 7.032, 10.3], [-1.538, 4.582, 10.314], [3.076, 1.702, 10.425], [4.683, 4.48, 10.434], [1.466, 4.48, 10.436], [-0.035, 1.758, 10.46], [6.186, 1.758, 10.461], [3.074, 7.124, 10.477], [4.744, 2.614, 12.258], [1.413, 2.613, 12.258], [3.079, 5.488, 12.314], [-1.535, 3.309, 12.434], [-1.533, 6.201, 12.461], [0.851, 7.574, 12.486], [-3.923, 7.578, 12.49], [3.078, 3.43, 13.444], [7.692, 0.872, 13.449], [0.758, 4.975, 13.599], [5.4, 4.978, 13.6], [3.078, 0.951, 13.631], [-0.138, 2.876, 14.212], [6.297, 2.879, 14.216], [2.145, 6.811, 14.226], [4.01, 6.813, 14.229], [-2.542, 6.898, 14.338], [-0.526, 6.898, 14.34], [4.412, 2.882, 14.474], [1.745, 2.879, 14.475], [5.423, 0.821, 14.902], [0.736, 0.82, 14.902], [-1.534, 4.794, 14.925], [3.08, 4.836, 15.11], [0.774, 6.218, 16.259], [3.082, 2.199, 16.332], [5.389, 6.219, 16.258], [7.696, 2.211, 16.208], [-1.533, 7.563, 16.284], [0.741, 3.566, 16.298], [3.078, 7.552, 16.234], [5.418, 3.564, 16.299], [-1.531, 4.832, 17.599], [0.768, 0.829, 17.599], [3.079, 4.814, 17.675], [5.392, 0.831, 17.606], [4.062, 6.87, 18.244], [6.397, 2.862, 18.259], [-0.544, 6.868, 18.262], [1.738, 2.868, 18.262], [2.087, 6.872, 18.247], [4.424, 2.868, 18.271], [-2.514, 6.867, 18.263], [-0.24, 2.863, 18.252], [7.692, 0.941, 18.873], [5.404, 4.945, 18.891], [3.083, 0.94, 18.906], [0.76, 4.943, 18.9], [3.077, 6.219, 20.286], [5.39, 2.224, 20.312], [-1.526, 6.23, 20.317], [0.773, 2.214, 20.279], [0.767, 7.532, 20.194], [3.076, 3.528, 20.155], [-3.84, 7.531, 20.164], [-1.525, 3.545, 20.144]]}, "structure_relaxed_in_r2scan": {"lattice_angstrom": [[9.227, 0.0, 0.0], [-4.614, 7.991, 0.0], [1.937, -3.332, 35.714]], "species": ["Mo", "Mo", "Mo", "Mo", "B", "B", "B", "B", "B", "B", "B", "B", "Mo", "Mo", "Mo", "Mo", "Si", "Mo", "Mo", "Mo", "Mo", "Mo", "Mo", "Mo", "Si", "Si", "Si", "Si", "Si", "Si", "Si", "Si", "Si", "C", "C", "C", "C", "C", "C", "C", "C", "C", "Si", "Si", "Si", "Si", "Si", "Si", "Si", "Si", "Si", "C", "C", "C", "C", "C", "C", "C", "C", "C", "Si", "Si", "Si", "Si", "Si", "Si", "Si", "Si", "Si", "C", "C", "C", "C", "C", "C", "C", "C", "C", "Si", "Si", "Si", "Si", "Si", "Si", "Si", "Si", "Si", "C", "C", "C", "C", "C", "C", "C", "C", "C", "Si", "Si", "Si", "Si", "Si", "Si", "Si", "Si", "Si", "C", "C", "C", "C", "C", "C", "C", "C", "C", "Si", "Si", "Si", "Si", "Si", "Si", "Si", "Si", "Si", "C", "C", "C", "C", "C", "C", "C", "C", "C", "Si", "Si", "Si", "Si", "Si", "Si", "Si", "Si", "Si", "C", "C", "C", "C", "C", "C", "C", "C", "C", "Si", "Si", "Si", "Si", "Si", "Si", "Si", "Si", "Si", "C", "C", "C", "C", "C", "C", "C", "C", "C", "Si", "Si", "Si", "Si", "Si", "Si", "Si", "Si", "Si", "Mo", "Mo", "Mo", "Mo", "Mo", "Mo", "Mo", "B", "Mo", "Mo", "Mo", "Mo", "B", "B", "B", "B", "B", "B", "B", "B", "Mo", "Mo", "Mo", "Mo", "Mo", "Mo", "Mo", "Mo", "Mo", "Mo", "Mo", "Mo", "Mo", "Mo", "Mo", "Mo", "B", "B", "B", "B", "B", "B", "B", "B", "Mo", "Mo", "Mo", "Mo", "Mo", "Mo", "Mo", "Mo", "Mo", "Mo", "Mo", "Mo"], "cartesian_positions_angstrom": [[5.767, 4.161, -14.162], [8.078, 0.214, -14.144], [3.405, 0.219, -14.109], [1.135, 4.155, -14.086], [4.826, 6.219, -13.55], [2.082, 6.221, -13.497], [-2.532, 6.217, -13.524], [0.163, 6.245, -13.502], [7.102, 2.266, -13.492], [4.412, 2.278, -13.453], [-0.203, 2.25, -13.42], [2.472, 2.261, -13.299], [5.782, 0.305, -12.871], [-1.151, 4.289, -12.824], [3.445, 4.32, -12.778], [1.14, 0.279, -12.748], [3.509, 6.902, -11.914], [5.782, 3.005, -11.657], [-1.204, 6.836, -11.679], [1.085, 2.923, -11.459], [5.675, 5.627, -11.517], [3.705, 1.431, -11.432], [7.944, 1.491, -11.452], [1.196, 5.742, -11.464], [-1.469, 4.335, -10.156], [2.565, 7.394, -9.824], [4.41, 4.393, -9.736], [-3.127, 7.311, -9.734], [5.945, 1.508, -9.735], [0.144, 7.422, -9.737], [2.068, 4.42, -9.642], [0.271, 1.335, -9.624], [2.546, 2.057, -9.525], [-1.494, 4.41, -8.089], [3.048, 7.122, -7.956], [6.114, 1.772, -7.868], [-0.015, 7.138, -7.872], [4.639, 4.418, -7.85], [-3.042, 7.098, -7.848], [1.575, 4.459, -7.816], [0.001, 1.734, -7.802], [3.007, 1.814, -7.744], [0.016, 3.544, -7.316], [4.615, 6.217, -7.31], [-1.523, 6.177, -7.324], [6.191, 3.558, -7.319], [1.528, 6.235, -7.247], [7.665, 0.888, -7.242], [4.578, 0.909, -7.212], [3.09, 3.583, -7.144], [1.52, 0.861, -7.135], [1.538, 6.228, -5.351], [4.602, 0.894, -5.33], [3.086, 3.561, -5.288], [4.603, 6.222, -5.383], [7.678, 0.882, -5.348], [6.175, 3.556, -5.386], [-1.53, 6.193, -5.388], [1.536, 0.875, -5.283], [0.001, 3.552, -5.383], [3.075, 7.104, -4.727], [6.15, 1.784, -4.73], [4.632, 4.448, -4.731], [-3.074, 7.082, -4.731], [-0.01, 1.778, -4.725], [-1.527, 4.434, -4.737], [-0.007, 7.1, -4.732], [3.073, 1.778, -4.699], [1.531, 4.447, -4.726], [3.076, 7.103, -2.836], [6.152, 1.776, -2.836], [4.614, 4.44, -2.836], [-3.076, 7.103, -2.836], [0.0, 1.776, -2.836], [-1.538, 4.44, -2.836], [0.0, 7.103, -2.836], [3.076, 1.776, -2.836], [1.538, 4.44, -2.836], [0.0, 0.0, -2.205], [7.69, 2.664, -2.205], [6.152, 5.327, -2.205], [-1.538, 7.991, -2.205], [1.538, 2.664, -2.205], [0.0, 5.327, -2.205], [1.538, 7.991, -2.205], [4.614, 2.664, -2.205], [3.076, 5.327, -2.205], [0.0, 0.0, -0.312], [7.69, 2.664, -0.312], [6.152, 5.327, -0.312], [-1.538, 7.991, -0.312], [1.538, 2.664, -0.312], [0.0, 5.327, -0.312], [1.538, 7.991, -0.312], [4.614, 2.664, -0.312], [3.076, 5.327, -0.312], [3.076, 7.103, 0.312], [6.152, 1.776, 0.312], [4.614, 4.44, 0.312], [-3.076, 7.103, 0.312], [0.0, 1.776, 0.312], [-1.538, 4.44, 0.312], [0.0, 7.103, 0.312], [3.076, 1.776, 0.312], [1.538, 4.44, 0.312], [3.076, 7.103, 2.199], [6.152, 1.776, 2.199], [4.614, 4.44, 2.199], [-3.076, 7.103, 2.199], [0.0, 1.776, 2.199], [-1.538, 4.44, 2.199], [0.0, 7.103, 2.199], [3.076, 1.776, 2.199], [1.538, 4.44, 2.199], [1.538, 6.215, 2.83], [4.614, 0.888, 2.83], [3.076, 3.552, 2.83], [4.614, 6.215, 2.83], [7.69, 0.888, 2.83], [6.152, 3.552, 2.83], [-1.538, 6.215, 2.83], [1.538, 0.888, 2.83], [0.0, 3.552, 2.83], [1.544, 6.211, 4.728], [4.613, 0.891, 4.728], [3.076, 3.55, 4.715], [4.609, 6.211, 4.727], [7.69, 0.888, 4.74], [6.147, 3.547, 4.726], [-1.537, 6.214, 4.721], [1.54, 0.892, 4.728], [0.006, 3.547, 4.726], [3.076, 7.1, 5.362], [6.147, 1.776, 5.362], [4.604, 4.432, 5.349], [-3.081, 7.104, 5.334], [0.005, 1.776, 5.362], [-1.537, 4.431, 5.331], [0.006, 7.104, 5.334], [3.076, 1.787, 5.352], [1.549, 4.432, 5.349], [-1.537, 4.426, 7.202], [-3.084, 7.104, 7.21], [0.009, 7.104, 7.211], [3.076, 1.795, 7.251], [1.556, 4.428, 7.244], [4.597, 4.428, 7.244], [0.007, 1.775, 7.268], [6.146, 1.774, 7.268], [3.077, 7.1, 7.27], [3.076, 0.004, 7.806], [0.003, 5.317, 7.807], [6.149, 5.317, 7.807], [-1.538, 2.666, 7.88], [1.533, 7.986, 7.891], [-4.607, 7.987, 7.891], [4.615, 2.664, 7.915], [1.537, 2.665, 7.916], [3.076, 5.329, 7.907], [3.075, 0.007, 9.649], [0.003, 5.311, 9.649], [6.147, 5.31, 9.649], [4.614, 2.661, 9.844], [1.538, 2.664, 9.846], [-1.539, 2.662, 9.781], [3.076, 5.333, 9.826], [1.53, 7.985, 9.819], [-4.604, 7.988, 9.817], [-0.086, 7.046, 10.33], [-2.991, 7.044, 10.332], [-1.538, 4.511, 10.369], [3.075, 1.691, 10.435], [4.674, 4.486, 10.421], [1.478, 4.491, 10.424], [-0.05, 1.762, 10.472], [6.202, 1.758, 10.472], [3.079, 7.143, 10.469], [4.725, 2.647, 12.267], [1.428, 2.647, 12.272], [3.076, 5.461, 12.281], [-1.529, 3.371, 12.627], [-1.532, 6.262, 12.506], [0.83, 7.543, 12.604], [-3.913, 7.535, 12.606], [3.086, 3.508, 13.487], [7.686, 0.843, 13.513], [0.797, 4.975, 13.669], [5.351, 4.974, 13.682], [3.076, 0.973, 13.673], [-0.087, 2.851, 14.266], [6.254, 2.859, 14.267], [2.126, 6.836, 14.312], [4.017, 6.835, 14.314], [-2.529, 6.874, 14.405], [-0.532, 6.883, 14.413], [4.406, 2.874, 14.502], [1.761, 2.882, 14.507], [5.412, 0.825, 14.97], [0.76, 0.824, 14.962], [-1.534, 4.769, 14.957], [3.066, 4.909, 15.156], [0.779, 6.251, 16.346], [3.084, 2.236, 16.38], [5.381, 6.248, 16.336], [7.692, 2.252, 16.22], [-1.549, 7.562, 16.333], [0.74, 3.546, 16.352], [3.068, 7.563, 16.318], [5.403, 3.552, 16.35], [-1.537, 4.832, 17.666], [0.767, 0.831, 17.675], [3.077, 4.833, 17.746], [5.379, 0.836, 17.678], [4.053, 6.888, 18.314], [6.39, 2.871, 18.314], [-0.56, 6.874, 18.324], [1.739, 2.874, 18.316], [2.083, 6.891, 18.325], [4.413, 2.876, 18.324], [-2.51, 6.873, 18.328], [-0.24, 2.872, 18.31], [7.686, 0.96, 18.92], [5.392, 4.956, 18.926], [3.076, 0.955, 18.95], [0.757, 4.956, 18.925], [3.074, 6.242, 20.369], [5.379, 2.242, 20.373], [-1.527, 6.262, 20.397], [0.77, 2.259, 20.346], [0.756, 7.532, 20.249], [3.075, 3.542, 20.214], [-3.844, 7.542, 20.213], [-1.54, 3.554, 20.194]]}}], "notes_on_the_results": {"notes": ["the search could add or remove atoms at the chemical potentials given, as if from a reservoir, and the interface energy includes what that gained; had the two crystals been their only source, with pure elements left over, the same cells would give 2.91 J/m², or less if those elements reacted in turn"]}, "run_times": ["structure search with the learned potential PET-MAD, 6 runs (138 to 233 atoms): 408 to 1,395 s each on 16 vCPUs (AMD EPYC, Intel Xeon).", "r²SCAN relaxation in our DFT code, 4 runs (138 to 233 atoms): 117 to 519 s each on 16 vCPUs (AMD EPYC, Intel Xeon).", "r²SCAN single point in our DFT code (225 atoms): 729 s on 16 vCPUs (AMD EPYC).", "r²SCAN single point in our DFT code, 3 runs (138 to 233 atoms): 98 to 284 s each on 16 vCPUs (AMD EPYC)."]}